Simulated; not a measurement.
{"fragment": "CH2N", "formula": "CH2N", "face": "θ-CuAl₂(101)", "about": "Part of a network of reactions for the thermal atomic layer deposition of CuAl2 on itself. The slab was cut from the crystal at rev-vdW-DF2's lattice (a = 6.044, c = 4.870 Å), and is 6.3 Å thick, with its lowest 42% of atoms held and Al and Cu outermost. In rev-vdW-DF2 its surface energy is 20% above that of the lowest face that was tried, (001), at chemical potentials midway between those of the film's equilibria with its two neighbouring solids. In rev-vdW-DF2's tests of this slab with Cl, CO and an adatom, a finer k-mesh than the energies' moved an energy of adsorption by up to 0.03 eV (2.5%), a wider cell (where the site was the same) by 0.01 eV (1.1%), and more held layers by 0.11 eV (10.4%), where the percentages are of those energies' mean size. By rev-vdW-DF2's static energies this ending would take up more Al even at the film's Al-poor limit, so a lone fragment here binds to a face that would probably be partly covered. The film is taken to be this form of the crystal, though it may grow in another, or be amorphous.", "method": "Plane-wave PAW DFT. rev-vdW-DF2 made the structures and vibrations, from starts that learned potentials proposed, and r²SCAN+rVV10, optB88-vdW and RPBE are single points on those structures. optB88-vdW is close kin to rev-vdW-DF2, so their agreement shows little, and RPBE has no dispersion, so it binds large fragments too weakly. A star marks what is adsorbed. Each fragment is alone in its cell on a clean face, where a film that grows is crowded and rough. Energies are electronic, with no zero-point energy unless they say so. The slab is Al48Cu24, with its lowest 30 atoms held, in a cell of 1.41 nm² by 22.5 Å, with a dipole correction. Its k-mesh is 2×2 shifted for structures and 3×3 shifted for energies, which are extrapolated from a Gaussian smearing of 0.2 eV. Each energy had a search for lower electronic states. rev-vdW-DF2's also tested for a magnet, and the other methods have spin only where it found one. Free molecules and solids were relaxed in rev-vdW-DF2 too, in cells and meshes of their own, and each method has one cutoff for them and the slab. Atoms count as bonded within 1.22 times the sum of their covalent radii plus 0.1 Å, and hollows of different stacking aren't told apart. Wavenumbers are with the slab held still, so by the reduced mass the stretch of a bond to one of its atoms is too low, by up to about half where that atom is much the lighter.", "search": "The learned potential PET-MAD relaxed 40 starts, which were made by docking it at random sites. It then tried 16 changes to the lowest. Another learned potential relaxed 96 more starts. DFT relaxed 4 of the proposed structures.", "known_errors": ["Against 9 binding energies of H, O and small molecules on Ru, Rh and Ir, derived from measurements, the mean absolute error was 0.33 eV (29% of the mean size) in rev-vdW-DF2, 0.49 (43%) in r²SCAN+rVV10, 0.33 (29%) in optB88-vdW and 0.29 (25%) in RPBE. In rev-vdW-DF2, all of them were too strong. RPBE's error is mostly that of NH₃ and two alkanes, which it binds too weakly or not at all. In rev-vdW-DF2, 7 differences between them of over 0.2 eV (0.61 on average) were 25% off, and 100% had the right sign. So rev-vdW-DF2 missed our pass mark (0.2 eV and 25%, with differences under 50% off and 85% right in sign). Trends between faces are barely tested. No measured case had a halogen, a precursor or a large ligand, or was on Mo or a compound.", "A random 75 early fragments were searched again, about three times as hard and from another seed. In rev-vdW-DF2 that found a state over 0.1 eV lower (3% of a mean formation energy) in 6 of them, by at most 0.8 eV. The larger ones among them had had about 50 to 65 starts on PET-MAD, where later ones have 112."], "formation_energy_eV": {"reaction": "CH4(g) + NH3(g) → CH2N* + 2.5 H2(g)", "rev-vdW-DF2": 1.05, "r²SCAN+rVV10": 1.21, "optB88-vdW": 0.88, "RPBE": 2.04, "range": "1.16 eV, 90% of their mean size (0.33 eV without RPBE)", "signs": "agree"}, "in_rev-vdW-DF2": {"bonded": "C to 1 Al; N to 3 Al", "bonds_to_the_slab_Å": {"C1–Al(s)": [2.05], "N4–Al(s)": [1.89, 1.96, 2.0]}, "own_bonds_Å": {"C1–H2": 1.1, "C1–H3": 1.11, "C1–N4": 1.49}, "bader_charge_e": -2.27, "bader_charges_e": {"C1": -0.3, "H2": 0.0, "H3": -0.01, "N4": -1.96}, "work_function_eV": {"clean": 4.6, "with_it": 4.46}, "largest_move_of_a_slab_atom_Å": 0.42, "poses_and_their_eV_above_it_on_the_structures_mesh": [["C to 1 Al; N to 3 Al", 0.0], ["C to 1 Al; N to 3 Al", 0.07], ["N to 1 Al and 1 Cu", 0.33], ["C to 1 Cu; N to 2 Al and 1 Cu", 0.55]], "structure_Å": "C1 0.00 0.00 0.95; H2 -0.49 0.45 1.83; H3 0.93 -0.50 1.28; N4 0.30 1.02 -0.10; Al(s) -1.20 -1.32 -0.07; Al(s) 1.12 0.37 -1.75; Al(s) -1.13 2.19 -0.50; Al(s) 1.71 2.42 0.06"}, "run_times": ["a search for a fragment's poses with the learned potential PET-MAD (76 atoms): 222 s on 16 vCPUs (Intel Xeon).", "relaxations with a learned potential, and not DFT (76 atoms): 19 s on one shared H100.", "rev-vdW-DF2 relaxation of a slab, 5 runs (72 to 76 atoms): 36 to 166 s each on 16 vCPUs (AMD EPYC, Intel Xeon).", "rev-vdW-DF2 single point on a slab, with a search for lower electronic states, 3 runs (72 to 76 atoms): 18 to 743 s each on 16 vCPUs (AMD EPYC, Intel Xeon).", "r²SCAN+rVV10 single point on a slab, with a search for lower electronic states, 2 runs (72 to 76 atoms): 152 to 299 s each on 16 vCPUs (AMD EPYC, Intel Xeon).", "optB88-vdW single point on a slab, with a search for lower electronic states, 2 runs (72 to 76 atoms): 28 to 59 s each on 16 vCPUs (AMD EPYC).", "RPBE single point on a slab, with a search for lower electronic states, 2 runs (72 to 76 atoms): 21 to 61 s each on 16 vCPUs (AMD EPYC, Intel Xeon).", "rev-vdW-DF2 force constants of an adsorbate by finite differences in the DFT code (76 atoms): 395 s on 16 vCPUs (Intel Xeon)."]}